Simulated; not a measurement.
{"formula": "TlCuNpS3", "space_group": "Cmcm", "property": "orbital make-up of the electronic states", "method": {"name": "r²SCAN, with Löwdin's projections of the states", "program": "our DFT code", "known_error": "In our tests on 61 crystals, our DFT code and VASP agreed within 0.05 eV on a centre and 1 point on a share nine times in ten, but another choice of orbitals often changes a share by 10 to 60% of itself, and typically moves a centre by 0.1 eV, or by 0.3 for an early metal's d and 0.7 for a metal's p."}, "notes": ["Our DFT code projects the states on free atoms' orbitals, made orthogonal by Löwdin's method, and our own script averages over energy, so counts and shares are approximate.", "A shell's centre is the mean energy of the middle 80% of its filled states, over all its element's atoms, and its marks are the means around their 10% and 90% points. Its count includes its share of the bonds, so a formally empty shell has one too.", "Energies are from the valence-band top, and states are counted down to −12 eV, or −17 for Tl 6s, Tl 6p, Np 6d and S 3p. A shell may have gaps between its marks, so its centre is a mean and needn't be a level. Weight in a distant band can pull a mark far out, and the centre too.", "In reality the 5f states of Np are much changed by spin–orbit coupling and by correlation, which are left out, so their figures are only a rough guide.", "The shares of the highest filled and the lowest empty state are means over any states that are degenerate with them. Those within 0.3 eV can differ, since a flatter band nearby can outweigh that state.", "The rest of the states lies in shells that aren't named, such as most elements' outer s, or in no orbital, as between the atoms. Most metals' empty p shells aren't projected on, so their neighbours' counts and shares take in part of that weight.", "The d shell of Np is wide enough to take in part of the neighbours' states, so its weight in the filled states can be too high.", "These states are calculated without spin–orbit coupling, which would split Tl 6p.", "The remaining notes are on the crystal's structure and ground state.", "A partly filled 5f shell has several states in r²SCAN, and a calculation can end in one that is up to 0.1 eV per atom above the lowest, with another gap and another ranking of the magnetic orders.", "The ground state's moments on neptunium are the spins alone, without the orbital moments that spin–orbit coupling brings. The real moments on neptunium, and their order, may be quite different, or they may vanish.", "r²SCAN puts the filled 5f levels of neptunium too high and the empty ones too low, so the real gap may be much wider than r²SCAN's. The ground state leaves out spin–orbit coupling, which may narrow or close its gap.", "r²SCAN can choose the wrong magnetic order, or give one to a crystal that really has none."], "caution": "The crystal's structure or ground state is in some doubt; see the notes after the results.", "values": {"filled_shells": {"Tl 6s": {"electrons_per_atom": 1.9, "centre_eV": -4.39, "lower_mark_eV": -5.8, "upper_mark_eV": -1.8}, "Tl 6p": {"electrons_per_atom": 0.8, "centre_eV": null, "lower_mark_eV": null, "upper_mark_eV": -1.1}, "Cu 3d": {"electrons_per_atom": 9.7, "centre_eV": -2.0, "lower_mark_eV": -3.5, "upper_mark_eV": -0.7}, "Np 6d": {"electrons_per_atom": 2.4, "centre_eV": null, "lower_mark_eV": null, "upper_mark_eV": -1.2}, "Np 5f": {"electrons_per_atom": 4.0, "centre_eV": -0.77, "lower_mark_eV": -2.3, "upper_mark_eV": -0.2}, "S 3p": {"electrons_per_atom": 4.6, "centre_eV": -2.72, "lower_mark_eV": -4.6, "upper_mark_eV": -0.7}}, "shares_within_0.3_eV_of_the_valence_band_top_percent": {"Np 5f": 45, "S 3p": 31, "Cu 3d": 17, "Np 6d": 2, "Tl 6s": 2, "Tl 6p": 1, "the rest": 2}, "shares_within_0.3_eV_of_the_conduction_band_bottom_percent": {"Np 5f": 83, "S 3p": 8, "Np 6d": 3, "Cu 3d": 2, "Tl 6p": 1, "the rest": 3}, "shares_of_the_highest_filled_state_percent": {"Np 5f": 52, "S 3p": 32, "Cu 3d": 11, "Tl 6p": 2, "Tl 6s": 2, "the rest": 2}, "shares_of_the_lowest_empty_state_percent": {"Np 5f": 82, "S 3p": 5, "Tl 6p": 4, "Np 6d": 4, "Cu 3d": 4, "the rest": 1}, "other_spins_edge_below_the_valence_band_top_eV": 0.12, "other_spins_edge_above_the_conduction_band_bottom_eV": 0.74, "top_and_bottom_have_opposite_spins": false}, "structure": {"cell": {"a": 3.972, "b": 14.016, "c": 10.319}, "sites": [["Tl", "4c", 0, 0.2558, 0.25], ["Cu", "4c", 0, 0.5353, 0.25], ["Np", "4a", 0, 0, 0], ["S", "4c", 0, 0.9413, 0.25], ["S", "8f", 0, 0.3769, 0.5627]], "relaxed_in": "r²SCAN", "starting_structure": "a calculated one from the Open Quantum Materials Database"}, "ground_state": {"method": "r²SCAN", "program": "our DFT code", "energy_above_hull_meV_per_atom": 0, "magnetic_order": "ferromagnetic", "kind_of_order_is_decided_in_this_method": false}, "notes_on_the_results": {"notes": ["Part of Tl 6p lies far down, among the s bands, which pull its lower mark down to −12.4 eV, and can pull its centre too, which comes out at −4.47 eV, so neither is given as a value.", "Part of Np 6d lies far down, among the s bands, which pull its lower mark down to −12.5 eV, and can pull its centre too, which comes out at −4.52 eV, so neither is given as a value.", "The remaining notes are on the crystal's structure and ground state.", "The magnetic order is undecided, since the lowest states are too close to rank with confidence.", "The magnetic order is in doubt, since the runs that ranked the orders may have filled the orbitals differently."]}, "run_times": {"this_property": ["Our DFT code, r²SCAN single point with density of states (12 atoms, 192 k-points, 1,350-point k-mesh for the density of states, spin-polarised): 4.4 min on 16 vCPUs (Intel Xeon)."]}}